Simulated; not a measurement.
{"material": "amorphous Si₈₆Ca₁₄ oxynitride with 64% N", "family": "silicate glasses and oxynitrides", "design": {"base": "Si", "second": "Ca", "second_percent": 14, "third": null, "third_percent": 0, "fourth": null, "fourth_percent": 0, "nitrogen": 64}, "nominal_atomic_percent": {"Ca": 5.81, "N": 37.43, "O": 21.06, "Si": 35.7}, "method": "One cell of this glass, which learned potentials quenched from the melt and DFT then relaxed. One cell's values scatter about the glass's. Springs kept the hot anions from pairing. So fast a quench leaves more disorder than a real glass has, and the composition may really crystallise or unmix. VASP then calculated the cells in r²SCAN+rVV10 at one k-point, without spin. A cell counts as relaxed if no force is over 0.15 eV/Å. A learned potential proposes how the ions follow a strain or a field, and directions in which it slides are pinned. That can leave one cell's modulus a fifth too high. The moduli are Voigt's averages, an upper bound. Neighbours are counted within 1.32 times the cation's usual distance to its three nearest anions, and their means are over the cations. The mean bond length averages each kind of bond's median. The formation energy is from the elements' crystals and molecules, whose runs had their own cutoff and k-meshes, with no correction. The electrons' responses are plain r²SCAN's. The spectrum is of independent electrons on a finer mesh, with the empty bands raised by HSE06's shift. Tauc's line is fitted where α is 30,000 to 200,000 per cm, and no gap is given where it ends well below the cells' lowest transitions. The index is at 633 nm, from ε∞ in a finite field, with that spectrum's dispersion.", "check_against_measurements": {"summary": "Against measurements on dense films and bulk glasses of oxides and oxynitrides, this method's mean error, and its root-mean-square error in a change, were: density 1% low and 5% (45 cases); Young's modulus 18% low and 21% (29 cases); index 1% high and 3% (34 cases); dielectric constant κ 3% low and 37% (76 cases); Tauc gap 13% low and 23% (31 cases, and 1 with no value). Over amorphous materials of all sorts, they were 1% high and 2% for 50 bond lengths, and 1% high and 13% for 53 coordination numbers. No formation energy or thermal conductivity was compared.", "properties": {"density": {"bar": "met", "least_change_taken_as_resolved": "12%"}, "Young's modulus": {"bar": "missed, with an error in a change of 21% (23% among films), against a bar of 11% and 64% for predicting no change", "least_change_taken_as_resolved": "26%"}, "refractive index": {"bar": "missed, with an error in a change of 4.1% among films, against a bar of 3.5% and 19% for predicting no change", "least_change_taken_as_resolved": "7%"}, "dielectric constant κ": {"bar": "missed, with an error in a change of 37% (45% among films), against a bar of 15% and 90% for predicting no change", "least_change_taken_as_resolved": "45%"}, "Tauc gap": {"bar": "missed, with an error in a change of 23%, against a bar of 9% and 39% for predicting no change", "least_change_taken_as_resolved": "26%"}, "mean bond length": {"bar": "missed, with an error in a change of 2.7% among films, against a bar of 2% and 22% for predicting no change", "least_change_taken_as_resolved": "4%"}, "mean coordination number": {"bar": "missed, with an error in a change of 13% (15% among films), against a bar of 10% and 69% for predicting no change", "least_change_taken_as_resolved": "17%"}}}, "atoms_in_the_cell": {"Ca": 6, "N": 38, "O": 21, "Si": 36}, "density_g_per_cm3": 2.961, "youngs_modulus_gpa": 180.613, "mean_coordination": 4.381, "mean_bond_length_angstrom": 1.884, "formation_energy_ev_per_atom": -1.765, "bulk_modulus_gpa": 128.128, "shear_modulus_gpa": 71.385, "failures": [], "structure_from_the_learned_potential": {"cubic_cell_side_angstrom": 10.6, "positions_angstrom": {"Ca": [[7.909, 5.709, 2.973], [10.356, 7.761, 9.883], [5.352, 8.252, 2.438], [1.529, 1.285, 3.783], [3.768, 6.667, 9.853], [6.641, 2.299, 8.011]], "N": [[6.558, 4.128, 4.699], [2.313, 6.816, 5.979], [8.644, 6.289, 9.94], [6.877, 8.145, 6.996], [3.269, 9.065, 9.542], [1.442, 4.331, 1.006], [6.119, 9.818, 4.588], [2.397, 2.749, 9.963], [3.056, 0.913, 7.845], [0.632, 5.678, 3.664], [5.234, 7.088, 4.94], [7.482, 8.177, 1.209], [10.158, 3.872, 9.516], [8.739, 9.868, 5.2], [0.665, 1.508, 1.507], [4.202, 4.857, 5.803], [8.545, 3.191, 6.813], [9.509, 9.973, 0.349], [6.675, 5.239, 7.23], [1.533, 9.459, 1.109], [6.609, 3.505, 2.01], [4.643, 3.511, 8.364], [0.13, 8.047, 5.253], [9.405, 4.853, 1.531], [8.976, 1.153, 8.6], [7.839, 1.803, 4.35], [4.552, 6.509, 7.678], [4.256, 10.294, 1.53], [0.706, 2.452, 7.722], [5.356, 1.543, 3.294], [10.535, 3.086, 4.765], [2.463, 2.525, 5.556], [5.154, 2.082, 0.232], [4.62, 5.292, 2.94], [0.695, 4.808, 6.376], [8.839, 5.401, 5.122], [7.534, 3.661, 9.992], [1.96, 5.443, 8.871]], "O": [[0.805, 6.852, 1.279], [3.359, 7.819, 1.236], [9.908, 1.101, 6.076], [6.207, 7.22, 9.444], [4.902, 9.737, 7.582], [3.435, 0.196, 4.995], [7.625, 1.2, 0.474], [7.778, 7.701, 4.334], [10.004, 9.469, 7.519], [2.066, 9.258, 7.096], [9.699, 8.598, 2.838], [7.309, 0.181, 6.999], [0.462, 7.247, 7.777], [4.366, 4.559, 0.308], [6.318, 6.015, 1.07], [7.193, 9.86, 9.298], [5.112, 1.527, 6.016], [2.112, 7.923, 3.447], [1.024, 0.449, 9.619], [7.904, 10.381, 2.622], [3.129, 2.247, 2.032]], "Si": [[6.274, 6.789, 7.861], [3.452, 1.438, 6.257], [8.361, 0.298, 9.944], [3.307, 9.815, 8.09], [7.664, 0.077, 4.179], [10.368, 4.824, 4.909], [0.5, 0.14, 0.572], [9.009, 0.02, 6.891], [3.228, 9.44, 0.54], [9.133, 2.345, 5.384], [5.013, 0.522, 4.652], [4.94, 4.757, 7.342], [9.664, 2.735, 8.295], [1.817, 7.975, 1.864], [7.734, 4.582, 6.046], [8.624, 9.247, 1.71], [8.871, 4.659, 10.462], [1.335, 7.012, 4.549], [9.298, 8.5, 4.444], [6.85, 2.641, 0.494], [1.238, 4.273, 9.833], [4.514, 1.329, 1.722], [4.187, 3.212, 9.932], [5.398, 4.76, 1.606], [1.769, 1.593, 8.731], [7.313, 6.953, 0.08], [6.575, 2.774, 3.593], [1.099, 3.153, 6.198], [6.505, 9.61, 7.828], [5.182, 5.183, 4.465], [1.419, 5.955, 7.358], [3.973, 6.575, 6.054], [0.607, 8.58, 6.835], [6.505, 8.214, 5.289], [0.343, 5.323, 1.922], [1.812, 2.65, 1.107]]}}, "structure_relaxed_by_dft": {"cubic_cell_side_angstrom": 10.594, "positions_angstrom": {"Ca": [[7.901, 5.712, 2.971], [10.351, 7.766, 9.878], [5.335, 8.214, 2.441], [1.572, 1.3, 3.778], [3.773, 6.664, 9.852], [6.645, 2.291, 8.01]], "N": [[6.556, 4.132, 4.695], [2.304, 6.825, 5.983], [8.641, 6.288, 9.917], [6.882, 8.14, 6.987], [3.27, 9.038, 9.53], [1.44, 4.326, 1.013], [6.113, 9.814, 4.579], [2.395, 2.749, 9.956], [3.061, 0.908, 7.848], [0.631, 5.677, 3.664], [5.215, 7.098, 4.936], [7.465, 8.171, 1.214], [10.162, 3.873, 9.51], [8.724, 9.852, 5.21], [0.657, 1.512, 1.514], [4.189, 4.864, 5.791], [8.543, 3.184, 6.808], [9.499, 9.965, 0.351], [6.669, 5.235, 7.229], [1.527, 9.451, 1.103], [6.609, 3.505, 2.005], [4.641, 3.505, 8.357], [0.113, 8.023, 5.262], [9.395, 4.873, 1.518], [8.966, 1.147, 8.589], [7.835, 1.803, 4.348], [4.552, 6.512, 7.674], [4.25, 10.284, 1.538], [0.707, 2.441, 7.718], [5.352, 1.549, 3.289], [10.539, 3.081, 4.764], [2.477, 2.535, 5.556], [5.154, 2.081, 0.228], [4.648, 5.338, 2.926], [0.699, 4.806, 6.38], [8.837, 5.395, 5.117], [7.544, 3.649, 9.979], [1.978, 5.438, 8.869]], "O": [[0.809, 6.843, 1.272], [3.357, 7.818, 1.232], [9.907, 1.088, 6.075], [6.202, 7.23, 9.437], [4.892, 9.716, 7.57], [3.432, 0.193, 4.996], [7.617, 1.196, 0.468], [7.758, 7.69, 4.324], [9.97, 9.442, 7.536], [2.043, 9.262, 7.093], [9.692, 8.58, 2.839], [7.293, 0.184, 6.996], [0.465, 7.239, 7.792], [4.36, 4.558, 0.304], [6.331, 6.0, 1.042], [7.181, 9.85, 9.294], [5.116, 1.533, 6.009], [2.112, 7.925, 3.446], [1.037, 0.448, 9.627], [7.915, 10.377, 2.627], [3.126, 2.244, 2.026]], "Si": [[6.274, 6.788, 7.856], [3.456, 1.443, 6.26], [8.354, 0.29, 9.937], [3.296, 9.802, 8.081], [7.66, 0.077, 4.184], [10.366, 4.819, 4.911], [0.495, 0.141, 0.581], [8.997, 0.02, 6.904], [3.226, 9.438, 0.531], [9.138, 2.333, 5.38], [5.011, 0.523, 4.642], [4.927, 4.756, 7.332], [9.658, 2.735, 8.289], [1.811, 7.975, 1.862], [7.729, 4.58, 6.046], [8.616, 9.234, 1.711], [8.873, 4.66, 10.446], [1.333, 7.017, 4.549], [9.277, 8.484, 4.447], [6.851, 2.639, 0.493], [1.247, 4.272, 9.827], [4.516, 1.326, 1.719], [4.185, 3.208, 9.923], [5.405, 4.763, 1.595], [1.768, 1.588, 8.724], [7.312, 6.957, 0.071], [6.575, 2.775, 3.591], [1.107, 3.152, 6.2], [6.495, 9.6, 7.82], [5.178, 5.186, 4.462], [1.424, 5.953, 7.359], [3.965, 6.582, 6.054], [0.588, 8.569, 6.84], [6.489, 8.213, 5.284], [0.346, 5.322, 1.928], [1.804, 2.647, 1.103]]}}, "run_times": ["melt and quench on the learned potential PET-MAD-S 1.6 (with VASP's single points, to correct its pressure), 6 runs (97 to 101 atoms): 4,890 to 7,590 s each on 4 vCPUs (AMD EPYC, Intel Xeon).", "r²SCAN+rVV10 relaxation in VASP, 6 runs (97 to 101 atoms): 204 to 610 s each on 16 vCPUs (AMD EPYC, Intel Xeon).", "r²SCAN response to a field in VASP, 4 runs (97 to 101 atoms): 793 to 1,338 s each on 16 vCPUs (AMD EPYC, Intel Xeon).", "r²SCAN+rVV10 force constants in VASP, 4 runs (97 to 101 atoms): 364 to 515 s each on 16 vCPUs (AMD EPYC, Intel Xeon).", "r²SCAN+rVV10 elastic constants in VASP, 6 runs (97 to 101 atoms): 708 to 874 s each on 16 vCPUs (AMD EPYC).", "HSE06 levels in VASP, 4 runs (97 to 101 atoms): 126 to 147 s each on 16 vCPUs (AMD EPYC, Intel Xeon).", "r²SCAN optical spectrum in VASP, 4 runs (97 to 101 atoms): 318 to 595 s each on 16 vCPUs (AMD EPYC, Intel Xeon)."]}